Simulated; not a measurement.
{"formula": "RhIr5B4", "space_group": "C2/m", "property": "electric field gradients and quadrupole couplings", "method": {"name": "r²SCAN", "program": "dft", "known_error": "These runs use's own PAW data, which differ from the ground state's."}, "notes": ["The gradients are for atoms at rest. Vzz is the tensor's principal value of largest size. A coupling is the size of eQVzz/h, for the isotope's tabulated quadrupole moment Q (Stone, IAEA, INDC(NDS)-0833, 2021). A site's number counts its element's sites in the structure's order.", "Spin–orbit coupling is left out, which can move the gradients at and beside Ir. In our tests it moved some heavy elements' by next to nothing, and Bi's in Bi₂Se₃ by over half."], "caution": "Some of these results are doubtful; see the notes after them.", "values": {"sites": {"Rh": {"Vzz_1e21_V_per_m2": 6.47, "asymmetry": 0.03}, "Ir1": {"Vzz_1e21_V_per_m2": -3.82, "asymmetry": 0.14, "Vzz_axis": "at 42° to its shortest bond (to B)", "isotope": "191Ir", "quadrupole_coupling_size_MHz": 75.4, "highest_NQR_line_MHz": 37.8}, "Ir2": {"Vzz_1e21_V_per_m2": -7.31, "asymmetry": 0.1, "Vzz_axis": "at 62° to its shortest bond (to B)", "isotope": "191Ir", "quadrupole_coupling_size_MHz": 144, "highest_NQR_line_MHz": 72.2}, "Ir3": {"Vzz_1e21_V_per_m2": -5.95, "asymmetry": 0.06, "Vzz_axis": "at 67° to its shortest bond (to B)", "isotope": "191Ir", "quadrupole_coupling_size_MHz": 117, "highest_NQR_line_MHz": 58.8}, "B1": {"Vzz_1e21_V_per_m2": 0.87, "asymmetry": 0.24, "isotope": "11B", "quadrupole_coupling_size_MHz": 0.855, "highest_NQR_line_MHz": 0.432}, "B2": {"Vzz_1e21_V_per_m2": 0.93, "asymmetry": 0.43, "isotope": "11B", "quadrupole_coupling_size_MHz": 0.91, "highest_NQR_line_MHz": 0.469}}}, "structure": {"cell": {"a": 15.509, "b": 2.828, "c": 5.708, "beta": 111.32}, "sites": [["Rh", "2a", 0, 0, 0], ["Ir", "2c", 0, 0, 0.5], ["Ir", "4i", 0.3287, 0, 0.3323], ["Ir", "4i", 0.3292, 0, 0.8274], ["B", "4i", 0.1261, 0, 0.8758], ["B", "4i", 0.4324, 0, 0.683]], "relaxed_in": "r²SCAN", "starting_structure": "a calculated one from the Alexandria database"}, "ground_state": {"method": "r²SCAN", "program": "dft", "energy_above_hull_meV_per_atom": 6, "magnetic_order": "none"}, "notes_on_the_results": {"notes": ["At Ir3, a coarser mesh of k-points changes the gradient by 5%.", "By Löwdin's projections in the DFT code, Ir1's d orbitals hold 7.79 electrons, and dxy + dx²−y² − (dxz + dyz)/2 − dz² is +0.07, with z along the axis of Vzz; Ir2's d orbitals hold 7.82 electrons, and dxy + dx²−y² − (dxz + dyz)/2 − dz² is −0.08, with z along the axis of Vzz; Ir3's d orbitals hold 7.82 electrons, and dxy + dx²−y² − (dxz + dyz)/2 − dz² is −0.07, with z along the axis of Vzz. These counts move charge from anions to cations, so they compare only between sites with like neighbours, and to about 0.03 electron. A positive imbalance makes Vzz more positive, but uneven p orbitals, which aren't counted, often outweigh it.", "The gradient at Ir1, Ir2 and Ir3 is less sure than the known error says.", "At Rh, B1 and B2, a coarser mesh of k-points may change the gradient by up to a quarter, or by 0.04 × 10²¹ V/m² where it is small."]}, "run_times": {"this_property": ["r²SCAN single point with electric field gradients (10 atoms, 3,200 k-points): 62 s on 16 vCPUs (Intel Xeon).", "r²SCAN single point with electric field gradients on a coarser k-mesh as a check (10 atoms, 1,728 k-points): 1.9 min on 4 vCPUs (Intel Xeon).", "r²SCAN single point (10 atoms, 784 k-points): 13 s on 16 vCPUs (AMD EPYC).", "Together these used 27 vCPU-minutes."]}}